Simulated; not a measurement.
{"formula": "Na2SrGeS4", "space_group": "R3c", "property": "band gap under pressure", "method": {"name": "r²SCAN, from cells of slightly less and more volume with the shape and atoms relaxed, at 0 K", "program": "dft", "known_error": "In our tests of r²SCAN on nine mostly stiff crystals without moments, the gap's dE/d ln V was on average 1.0 eV from the measured one and its dE/dP 7 meV per GPa, though a soft crystal's error per GPa can be many times that."}, "notes": ["The remaining notes are on the crystal's structure and ground state.", "The gap in r²SCAN is typically 20 to 30% too narrow, by our tests."], "structure": {"cell": {"a": 23.673, "c": 6.948}, "sites": [["Na", "18b", 0.0064, 0.4648, 0], ["Na", "18b", 0.0673, 0.358, 0.8134], ["Sr", "18b", 0.145, 0.0103, 0.2739], ["Ge", "18b", -0.0003, 0.191, 0.7778], ["S", "18b", 0.002, 0.2532, 0.5322], ["S", "18b", 0.0082, 0.1064, 0.6821], ["S", "18b", 0.0741, 0.2534, 0.9915], ["S", "18b", 0.1852, 0.4258, 0.6112]], "relaxed_in": "r²SCAN", "starting_structure": "a measured one from the Crystallography Open Database"}, "values": {"gap_slope_with_pressure_meV_per_GPa": 40.6, "gap_slope_with_log_volume_eV": -1.31, "least_direct_gap_slope_with_log_volume_eV": -1.31, "hydrostatic_bulk_modulus_GPa": 32.2}, "ground_state": {"method": "r²SCAN", "program": "dft", "energy_above_hull_meV_per_atom": 0, "band_gap_eV": 3.18, "magnetic_order": "none"}, "notes_on_the_results": {"notes": ["With 2% less and more volume (steps of 0.02 in ln V), and the shape and atoms relaxed, the pressure changes by +0.67 and −0.61 GPa, which is a bulk modulus of 32.2 GPa. Each 1% of volume changes a by 0.38% and c by 0.25%.", "The r²SCAN gap changes by +26 meV when squeezed and by −27 meV when stretched, so dE/d ln V is −1.31 eV and dE/dP is 40.6 meV per GPa.", "The gap stays direct, so the least direct gap has nearly the same slope."]}, "run_times": {"this_property": ["r²SCAN relaxation in a fixed cell, 5 runs (48 atoms, 54 k-points): from 74 s (1 step) to 2.6 min (3 steps) on 16 vCPUs, summing to 9.0 min.", "r²SCAN single point with band energies, 3 runs (48 atoms, 8 k-points, bands at 10 k-points): 21 to 37 s each on 16 vCPUs (Intel Xeon), summing to 92 s.", "Together these used 2.8 vCPU-hours."]}}